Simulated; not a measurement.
{"formula": "Ca2As", "space_group": "I4/mmm", "property": "Seebeck coefficient against doping and temperature", "of": {"carriers": "electrons"}, "method": {"name": "Boltzmann equation at a constant relaxation time, on HSE06's bands with spin–orbit coupling, as our own script fitted them to its levels and r²SCAN's", "program": "The DFT code and BoltzTraP2 26.3.1", "known_error": "In our tests on five undoped semimetals at 300 K, it had the wrong sign in two, and missed the measured coefficients by 8 to 79 μV/K, while it gave another, Fe₂VAl, a false gap of about 1 eV. In later tests with the DFT code on ScAs and WSi₂, whose bands overlap by over 1 eV, it had the right signs, and missed their small coefficients by up to 7 μV/K. In our tests on 16 doped crystals with gaps under 1 eV in r²SCAN, it missed 66 measured coefficients by 20 μV/K in the median, and nine in ten by under 70."}, "notes": ["BoltzTraP2 interpolated the bands from 120 k-points that symmetry leaves distinct, and misses further points near the edges by about 1 meV.", "The undoped values hang on the gap, and the coefficient above all on the assumption that electrons and holes have the same relaxation time. At 300 K they hold only for a perfect crystal, since a real one's defects can outnumber so few carriers.", "Each mass is that of one parabolic band with as many electrons and the same conductivity or Seebeck coefficient. Those are of the electrons alone, and count the undoped crystal's own among them.", "While one sign of carrier conducts, the coefficient depends on how the relaxation time changes with energy, and not on its length. The second set of values has scattering in proportion to the density of states, which in doped crystals missed measurements by more, nearly always falling short, and sometimes had the wrong sign.", "Doping only moves the Fermi level in the static crystal's bands, which is crude at 10²¹ per cm³. Phonon drag and polarons are left out, and whether the crystal can be so doped or so heated isn't calculated."], "caution": "Some of these results are doubtful; see the notes after them.", "values": {"net_doping_per_cm3": [1e+18, 1e+19, 1e+20, 1e+21], "seebeck_coefficient_microvolt_per_K": {"300 K": [-530, -335, -144, -25], "600 K": [-201, -302, -203, -58], "900 K": [-145, -169, -216, -90]}, "seebeck_coefficient_with_scattering_by_density_of_states_microvolt_per_K": {"300 K": [-504, -310, -135, -4], "600 K": [-364, -349, -193, -20], "900 K": [-264, -264, -213, -39]}, "seebeck_coefficient_by_axis_microvolt_per_K": {"a": {"300 K": [-534, -338, -146, -24], "600 K": [-231, -315, -204, -53], "900 K": [-164, -185, -218, -83]}, "c": {"300 K": [-458, -271, -85, -121], "600 K": [244, 10, -151, -208], "900 K": [169, 136, -142, -233]}}, "conductivity_over_relaxation_time_1e18_per_ohm_m_s": {"300 K": [0.036, 0.35, 3.5, 30], "600 K": [0.3, 0.48, 3.4, 30], "900 K": [1.5, 1.6, 3.7, 30]}, "conductivity_over_relaxation_time_by_axis_1e18_per_ohm_m_s": {"a": {"300 K": [0.051, 0.51, 5.1, 44], "600 K": [0.43, 0.69, 5.0, 44], "900 K": [2.2, 2.3, 5.4, 44]}, "c": {"300 K": [0.0049, 0.046, 0.31, 1.3], "600 K": [0.058, 0.056, 0.23, 2.6], "900 K": [0.26, 0.25, 0.29, 4.2]}}, "undoped_seebeck_coefficient_microvolt_per_K": {"300 K": -296, "600 K": -178, "900 K": -142}, "undoped_seebeck_coefficient_with_scattering_by_density_of_states_microvolt_per_K": {"300 K": -646, "600 K": -361, "900 K": -264}, "undoped_seebeck_coefficient_by_axis_microvolt_per_K": {"a": {"300 K": -361, "600 K": -210, "900 K": -161}, "c": {"300 K": 336, "600 K": 268, "900 K": 172}}, "undoped_conductivity_over_relaxation_time_1e18_per_ohm_m_s": {"300 K": 0.0029, "600 K": 0.29, "900 K": 1.5}, "undoped_conductivity_over_relaxation_time_by_axis_1e18_per_ohm_m_s": {"a": {"300 K": 0.004, "600 K": 0.41, "900 K": 2.2}, "c": {"300 K": 0.00081, "600 K": 0.06, "900 K": 0.26}}, "undoped_carriers_of_each_sign_per_cm3": {"300 K": 5.9e+16, "600 K": 6.3e+18, "900 K": 3.5e+19}, "fermi_level_above_the_conduction_band_bottom_eV": {"300 K": [-0.1, -0.04, 0.04, 0.34], "600 K": [-0.14, -0.11, 0.01, 0.33], "900 K": [-0.13, -0.12, -0.02, 0.31]}, "conductivity_mass_in_electron_masses": {"300 K": [0.79, 0.79, 0.81, 0.94], "600 K": [0.82, 0.82, 0.83, 0.93], "900 K": [0.85, 0.85, 0.86, 0.92]}, "seebeck_mass_in_electron_masses": {"300 K": [1.4, 1.4, 1.2, 0.84], "600 K": [1.1, 1.1, 1.1, 0.97], "900 K": [1.0, 1.0, 1.0, 1.1]}, "highest_power_factor_over_relaxation_time_1e10_W_per_m_K2_s": {"300 K": 7.4, "600 K": 15, "900 K": 24}, "doping_at_that_power_factor_per_cm3": {"300 K": 8e+19, "600 K": 2e+20, "900 K": 1e+21}, "seebeck_coefficient_at_that_power_factor_microvolt_per_K": {"300 K": -163, "600 K": -166, "900 K": -90}, "with_a_coefficient_of_at_least_100_microvolt_per_K": {"highest_power_factor_over_relaxation_time_1e10_W_per_m_K2_s": {"900 K": 23}, "doping_at_that_power_factor_per_cm3": {"900 K": 4e+20}, "seebeck_coefficient_at_that_power_factor_microvolt_per_K": {"900 K": -142}}, "gap_of_these_bands_eV": 0.39}, "structure": {"cell": {"a": 4.529, "c": 15.754}, "sites": [["Ca", "4c", 0, 0.5, 0], ["Ca", "4e", 0, 0, 0.179], ["As", "4e", 0, 0, 0.3656]], "relaxed_in": "r²SCAN+rVV10", "starting_structure": "a calculated one from the Materials Project"}, "ground_state": {"method": "r²SCAN+rVV10", "program": "dft", "energy_above_hull_meV_per_atom": 47, "magnetic_order": "none"}, "notes_on_the_results": {"notes": ["The bands are r²SCAN's, corrected by a fit to HSE06's own levels at 55 k-points. Near the edges the fit misses a point that is left out of it by about 2 meV, on average.", "The bands have a gap of 0.39 eV, against an overlap of 0.02 eV in r²SCAN with spin–orbit coupling.", "Within 0.3 eV of their bottom, the conduction bands have minima at the zone-boundary point k = (0.5, 0.5, 0.5) (2 valleys). Here k is in the reciprocal axes of the conventional cell. Valleys with a barrier of under 15 meV between them count as one.", "If the real crystal has a gap, even HSE06 may leave it too narrow or closed, since the structure was relaxed without one, which can move the bonds that set it.", "The undoped crystal's own electrons and holes change the coefficient by 10 μV/K or more up to 10¹⁹ per cm³ at 600 K and up to 10²⁰ at 900 K, and the second set's often at heavier doping and lower temperature too. Those values hang on the gap, and on giving electrons and holes the same relaxation time.", "The values without an axis are for grains of all orientations side by side. It can conduct under 5% as well along c as it does at best, so the coefficient there is of little use, and a few carriers of the other sign can set it.", "The highest power factor is sought among the dopings of 10¹⁷ to 10²¹ per cm³ that give the coefficient the carriers' own sign, and leave the Fermi level within 0.5 eV of the gap. At 900 K it is still rising at one of those limits. At 900 K its coefficient is under 100 μV/K in size, so the carriers' own conduction of heat would leave a poor thermoelectric."]}, "run_times": {"this_property": ["r²SCAN single point, 3 runs (6 atoms): from 7 s (75 k-points) to 12 s (512 k-points) on 4 vCPUs (AMD EPYC), summing to 28 s.", "r²SCAN single point with band energies, 2 runs (6 atoms, 288 k-points): 13 s (bands at 31 k-points) and 17 s (bands at 128 k-points) on 4 vCPUs (AMD EPYC).", "r²SCAN single point with band energies (6 atoms, 288 k-points, bands at 545 k-points): 11 s on 16 vCPUs (AMD EPYC).", "r²SCAN+SOC single point with band energies, 6 runs (6 atoms, 400 k-points): from 9 s (bands at 1 k-point) to 16 s (bands at 42 k-points) on 16 vCPUs (AMD EPYC), summing to 78 s.", "Gaussian-process model of a hybrid's correction to the bands, 3 runs: 1 s each on 4 vCPUs (Intel Xeon), summing to 3 s.", "HSE06+SOC single point with band energies, 2 runs (6 atoms, 32 k-points, light settings): 90 s (bands at 20 k-points) and 1.9 min (bands at 27 k-points) on 16 vCPUs (AMD EPYC).", "BoltzTraP2, band interpolation and Boltzmann transport (6 atoms, 4 bands, 120 irreducible k-points): 3 s on 4 vCPUs (Intel Xeon).", "BoltzTraP2, band interpolation and search for valleys (6 atoms, 4 bands, 120 irreducible k-points): 2 s on 4 vCPUs (Intel Xeon).", "Together these used 83 vCPU-minutes."]}}